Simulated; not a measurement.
{"formula": "Li2Sn3Br8", "space_group": "C2/m", "property": "effective masses", "method": {"name": "r²SCAN+rVV10 without spin–orbit coupling or phonons, as the bare bands' conductivity masses, averaged over each edge's carriers at 300 K", "program": "The DFT code and BoltzTraP2 26.3.1", "known_error": "In our tests against HSE06 with spin–orbit coupling, r²SCAN's mean masses were 8% off for the electrons of 12 semiconductors and 13% off for the holes of nine, which were mostly too light."}, "notes": ["A carrier's mass is the harmonic mean over directions.", "The distance to the next band is the least at one k-point, among the states within 0.1 eV of the edge.", "Spin–orbit coupling on its heavy atoms can change the masses markedly.", "Coordinates of k are in the reciprocal axes of the conventional cell.", "The remaining notes are on the crystal's structure and ground state.", "The gap of a halide in r²SCAN+rVV10 is typically 25 to 35% too narrow, by our tests."], "structure": {"cell": {"a": 13.878, "b": 8.561, "c": 7.361, "beta": 110.79}, "sites": [["Li", "4i", 0.3365, 0, 0.8914], ["Sn", "2a", 0, 0, 0], ["Sn", "4h", 0, 0.2604, 0.5], ["Br", "4i", 0.1363, 0, 0.7631], ["Br", "4i", 0.3697, 0, 0.2584], ["Br", "8j", 0.1276, 0.2507, 0.2523]], "relaxed_in": "r²SCAN+rVV10", "starting_structure": "a calculated one from the Alexandria database"}, "values": {"electron_mass_mₑ": 0.57, "electron_masses_by_direction_mₑ": {"along b": 0.36, "at 4° from c": 0.5, "at 4° from the normal to the bc plane": 2.0}, "electron_density_of_states_mass_mₑ": 0.66, "effective_density_of_conduction_states_at_300_K_per_cm3": 1.4e+19, "conduction_bottom_at": "zone-boundary point k = (1, 0, 0)", "distance_to_the_next_conduction_band_eV": 0.59, "hole_mass_mₑ": 1.4, "hole_masses_by_direction_mₑ": {"at 2° from [10−1]": 0.78, "at 21° from the normal to the ab plane": 2.1, "along b": 2.8}, "hole_density_of_states_mass_mₑ": 2.3, "effective_density_of_valence_states_at_300_K_per_cm3": 8.5e+19, "valence_top_at": "zone-boundary point k = (1, 0, 0)", "distance_to_the_next_valence_band_eV": 0.0}, "ground_state": {"method": "r²SCAN+rVV10", "program": "dft", "energy_above_hull_meV_per_atom": 58, "magnetic_order": "none"}, "run_times": {"this_property": ["r²SCAN+rVV10 single point with band energies, 6 runs (13 atoms, 24 k-points): from 7 s (bands at 44 k-points) to 27 s (bands at 320 k-points) on 16 vCPUs, summing to 89 s.", "BoltzTraP2, band interpolation and Boltzmann transport (13 atoms, 5 bands, 603 irreducible k-points): 18 s on 4 vCPUs (AMD EPYC).", "Together these used 25 vCPU-minutes."]}}